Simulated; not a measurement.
{"formula": "YSc2RhIn3Ge2", "space_group": "Amm2", "property": "relaxed structure and formation energy", "method": {"name": "r²SCAN", "program": "dft", "known_error": "On alloys and other crystals with few anions or none in our tests, it missed measured formation enthalpies by 0.05 eV per atom and volumes by 1.5% on average. Its competing phases and elements may have used any of our builds. Put on one zero, their energies agreed within 0.13 meV per atom in nine of ten, but about one magnetic run in fifty ended in another state."}, "notes": ["A learned potential took the relaxation's first steps, and DFT finished it. No distortion of lower symmetry was looked for, except any that an order of spins or orbitals brings, so the crystal may be unstable against one.", "The hull is built from a list of measured and predicted phases of these elements, in the same method. Most of those were relaxed by a learned potential and then loosely by DFT, which in a few left the potential's cell as it was.", "In our tests the cohesive energies of 22 transition metals missed by 0.4 eV per atom on average, and a compound carries its elements' errors in proportion.", "The states at the Fermi level are averaged over about 0.1 eV.", "A label such as In1 counts that element's sites, in the structure's order.", "Our list of phases has no other structure of this formula, so none was compared."], "structure": {"cell": {"a": 4.192, "b": 12.397, "c": 7.106}, "sites": [["Y", "2a", 0, 0, 0], ["Sc", "4d", 0, 0.2023, 0.3918], ["Rh", "2a", 0, 0, 0.582], ["In", "2b", 0.5, 0, 0.3436], ["In", "4e", 0.5, 0.1241, 0.7121], ["Ge", "4e", 0.5, 0.1702, 0.0919]], "relaxed_in": "r²SCAN", "before_relaxation": {"source": "a calculated one from the Open Quantum Materials Database", "space_group": "Amm2", "cell": {"a": 4.208, "b": 12.473, "c": 7.154}, "sites": [["Y", "2a", 0, 0, 0], ["Sc", "4d", 0, 0.203, 0.3909], ["Rh", "2a", 0, 0, 0.5819], ["In", "2b", 0.5, 0, 0.3426], ["In", "4e", 0.5, 0.1242, 0.7124], ["Ge", "4e", 0.5, 0.1702, 0.0916]]}}, "values": {"formation_energy_eV_per_atom": -0.735, "energy_above_hull_meV_per_atom": 51, "cohesive_energy_eV_per_atom": 4.35, "band_gap_eV": 0.0, "states_at_fermi_level_per_eV_per_atom": 0.29, "unenhanced_sommerfeld_coefficient_mJ_per_K2_per_mol_of_atoms": 0.69, "density_g_per_cm3": 6.94, "volume_Å3_per_atom": 20.52, "magnetic_order": "none", "dimensions_of_bonding": 3, "is_polar": true, "nearest_neighbours_Å": {"In–Ge": 2.69, "Rh–In": 2.7, "Sc–Rh": 2.85, "Y–Rh": 2.97}, "neighbours": {"Y": "1 Rh at 2.97 Å, 4 Ge at 3.04 Å and 6 In (2 at 3.22 and 4 at 3.31 Å)", "Sc": "1 Rh at 2.85 Å, 4 Ge (2 at 2.99 and 2 at 3.02 Å) and 6 In (2 at 3.24, 2 at 3.26 and 2 at 3.29 Å)", "Rh": "6 In (2 at 2.70 and 4 at 2.76 Å), 2 Sc at 2.85 Å and 1 Y at 2.97 Å", "In1": "2 Rh at 2.70 Å, 2 Ge at 2.77 Å, 2 In at 3.04 Å, 2 Y at 3.22 Å and 4 Sc at 3.29 Å", "In2": "2 Ge at 2.69 and 2.76 Å, 2 Rh at 2.76 Å, 2 In at 3.04 and 3.08 Å, 4 Sc (2 at 3.24 and 2 at 3.26 Å) and 2 Y at 3.31 Å", "Ge": "3 In (1 at 2.69, 1 at 2.76 and 1 at 2.77 Å), 4 Sc (2 at 2.99 and 2 at 3.02 Å) and 2 Y at 3.04 Å"}, "shortest_distances_of_other_pairs_Å": {"Sc–Sc": 3.74, "Y–Sc": 3.75}, "lowest_mixture_of_other_formulas": [{"formula": "YIn3", "space_group": "Pm-3m", "share_of_atoms": 0.444, "formation_energy_eV_per_atom": -0.528, "structure_is_from": "the Materials Project"}, {"formula": "ScRhGe", "space_group": "P-62m", "share_of_atoms": 0.333, "formation_energy_eV_per_atom": -1.055, "structure_is_from": "the Materials Project"}, {"formula": "ScGe", "space_group": "Cmcm", "share_of_atoms": 0.222, "formation_energy_eV_per_atom": -0.895, "structure_is_from": "the Materials Project"}], "energy_above_that_mixture_meV_per_atom": 51}, "notes_on_the_results": {"notes": ["The formation energy is relative to hcp Y (ferromagnetic in r²SCAN, unlike the real metal; the moments lower that metal by about 40 meV per Y atom), hcp Sc (ferromagnetic in r²SCAN, unlike the real metal; the moments lower that metal by about 40 meV per Sc atom), fcc Rh, tetragonal In and diamond Ge.", "No lower state came from starting with parallel or opposed spins."]}, "run_times": {"relaxation_and_ground_state": ["The learned potential PET-MAD, first guess at the structure, which DFT may not use (9 atoms): 18 s on 4 vCPUs (AMD EPYC).", "r²SCAN single point, 8 runs (9 atoms): from 14 s (180 k-points, light settings) to 36 s (480 k-points) on 4 vCPUs (AMD EPYC), summing to 3.2 min.", "r²SCAN single point, 5 runs (spin-polarised, light settings): from 10 s (9 atoms, 180 k-points) to 28 s (18 atoms, 144 k-points) on 16 vCPUs (AMD EPYC), summing to 83 s.", "r²SCAN relaxation (9 atoms, 224 k-points, 4 steps): 13 s on 16 vCPUs (AMD EPYC).", "r²SCAN single point with band energies (9 atoms, 240 k-points, bands at 198 k-points): 17 s on 16 vCPUs (Intel Xeon).", "Together these used 44 vCPU-minutes."]}}